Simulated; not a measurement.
{"formula": "LaCuSi", "space_group": "P6_3/mmc", "property": "Seebeck coefficient against doping and temperature", "of": {"carriers": "holes"}, "method": {"name": "Boltzmann equation at a constant relaxation time, on HSE06's bands with spin–orbit coupling, as our own script fitted them to its levels and r²SCAN's", "program": "Our DFT code and BoltzTraP2 26.3.1", "known_error": "In our tests on five undoped semimetals at 300 K, it had the wrong sign in two, and missed the measured coefficients by 8 to 79 μV/K, while it gave another, Fe₂VAl, a false gap of about 1 eV. In later tests with our DFT code on ScAs and WSi₂, whose bands overlap by over 1 eV, it had the right signs, and missed their small coefficients by up to 7 μV/K. Our only test on a doped crystal whose bands overlap by over 0.1 eV in r²SCAN was Cu₃SbSe₄, which is really a semiconductor, and there it missed measured coefficients by up to 370 μV/K. Our checks add no k-points between the lines that a note describes, so a value can occasionally be off by several times what they show, above all where many bands cross near an edge, as in a supercell."}, "notes": ["Each mass is that of one parabolic band with as many holes and the same conductivity or Seebeck coefficient. Those are of the holes alone, and count the undoped crystal's own among them.", "The values without an axis are for grains of all orientations side by side.", "While one sign of carrier conducts, the coefficient depends on how the relaxation time changes with energy, and not on its length. The second set of values has scattering in proportion to the density of states, which in doped crystals missed measurements by more, nearly always falling short, and sometimes had the wrong sign. Among undoped semimetals it had the measured sign in CoSi, NbP, NbAs, TaAs and ScAs, but on r²SCAN's bands not in Fe₂VAl.", "Doping only moves the Fermi level in the static crystal's bands, which is crude at 10²¹ per cm³. Phonon drag and polarons are left out, and whether the crystal can be so doped or so heated isn't calculated."], "caution": "Some of these results are doubtful; see the notes after them.", "values": {"net_doping_per_cm3": [1e+18, 1e+19, 1e+20, 1e+21], "seebeck_coefficient_microvolt_per_K": {"300 K": [-14, -14, -14, -6], "600 K": [-25, -25, -24, -10], "900 K": [-30, -30, -29, -13]}, "seebeck_coefficient_with_scattering_by_density_of_states_microvolt_per_K": {"300 K": [16, 16, 16, 30], "600 K": [41, 41, 41, 33], "900 K": [49, 48, 47, 25]}, "seebeck_coefficient_by_axis_microvolt_per_K": {"a": {"300 K": [-14, -14, -14, -5], "600 K": [-24, -24, -23, -8], "900 K": [-27, -27, -26, -11]}, "c": {"300 K": [-15, -15, -16, null], "600 K": [-31, -31, -31, -27], "900 K": [-49, -49, -48, -30]}}, "conductivity_over_relaxation_time_1e18_per_ohm_m_s": {"300 K": [140, 140, 130, 110], "600 K": [130, 130, 130, 110], "900 K": [130, 130, 130, 120]}, "conductivity_over_relaxation_time_by_axis_1e18_per_ohm_m_s": {"a": {"300 K": [180, 180, 180, 150], "600 K": [180, 180, 180, 160], "900 K": [180, 180, 180, 160]}, "c": {"300 K": [45, 45, 44, null], "600 K": [43, 43, 42, 33], "900 K": [42, 42, 42, 35]}}, "undoped_seebeck_coefficient_microvolt_per_K": {"300 K": -14, "600 K": -25, "900 K": -30}, "undoped_seebeck_coefficient_with_scattering_by_density_of_states_microvolt_per_K": {"300 K": 16, "600 K": 41, "900 K": 49}, "undoped_seebeck_coefficient_by_axis_microvolt_per_K": {"a": {"300 K": -14, "600 K": -24, "900 K": -27}, "c": {"300 K": -15, "600 K": -31, "900 K": -50}}, "undoped_conductivity_over_relaxation_time_1e18_per_ohm_m_s": {"300 K": 140, "600 K": 130, "900 K": 130}, "undoped_conductivity_over_relaxation_time_by_axis_1e18_per_ohm_m_s": {"a": {"300 K": 180, "600 K": 180, "900 K": 180}, "c": {"300 K": 45, "600 K": 43, "900 K": 42}}, "undoped_carriers_of_each_sign_per_cm3": {"300 K": 8.5e+20, "600 K": 9e+20, "900 K": 1e+21}, "fermi_level_below_the_valence_band_top_eV": {"300 K": [1.03, 1.03, 1.04, 1.15], "600 K": [1.04, 1.04, 1.05, 1.17], "900 K": [1.07, 1.07, 1.08, 1.18]}, "conductivity_mass_in_electron_masses": {"300 K": [0.29, 0.29, 0.29, 0.33], "600 K": [0.3, 0.3, 0.31, 0.35], "900 K": [0.33, 0.33, 0.33, 0.38]}, "seebeck_mass_in_electron_masses": {"300 K": [0.42, 0.41, 0.4, 0.33], "600 K": [0.4, 0.4, 0.39, 0.33], "900 K": [0.39, 0.39, 0.39, 0.35]}, "overlap_of_these_bands_eV": 1.24}, "structure": {"cell": {"a": 4.215, "c": 8.391}, "sites": [["La", "2a", 0, 0, 0], ["Cu", "2c", "1/3", "2/3", 0.25], ["Si", "2d", "1/3", "2/3", 0.75]], "relaxed_in": "r²SCAN", "starting_structure": "a measured one from the Crystallography Open Database"}, "ground_state": {"method": "r²SCAN", "program": "our DFT code", "energy_above_hull_meV_per_atom": 0, "magnetic_order": "none"}, "notes_on_the_results": {"notes": ["The bands are r²SCAN's, corrected by a fit to HSE06's own levels at 52 k-points. Near the edges the fit misses a point that is left out of it by about 8 meV, on average.", "The bands have an overlap of 1.24 eV, against an overlap of 1.08 eV in r²SCAN with spin–orbit coupling. A narrow gap or an overlap can change much with the method, and these results with it. HSE06 places f bands only roughly, so these results would be unreliable if the narrow f bands of La lay near a band edge, which this calculation doesn't tell.", "Within 0.3 eV of their top, the valence bands have maxima at Γ (one valley).", "The sums count the calculated bands' states within 1.2 eV of the band edges, with BoltzTraP2's limit on the Fermi function's argument (fd._FD_XMAX) set to 60. For the second set, our script finds the mean squared velocity at each energy in bins of 0.005 meV, on up to eight randomly shifted k-meshes.", "BoltzTraP2 interpolated the bands from 3,225 k-points that symmetry leaves distinct, and misses further points in and around the overlap by about 5 meV. The crystal's lattice planes lie up to 8.4 Å apart, so each k-point near a band edge was put on a line of 20 across the zone, at right angles to those planes. As a check, the sums were repeated with lines of half as many, and with a Fourier series that is smoother from one line to the next, and on a coarser mesh of the interpolated bands, each time with other random shifts. That changes the given tables of Seebeck coefficients and conductivities by 5% or less, with a coefficient's size taken as at least 86 μV/K and at most 500. Any that it changes by over 5%, or doesn't give, is null, as is an axis's coefficient wherever its conductivity is. So is any mass or power factor that rests on one, or itself changes by over 10%, or whose best doping isn't settled.", "If the real crystal has a gap, even HSE06 may leave it too narrow or closed, since the structure was relaxed without one, which can move the bonds that set it.", "The undoped crystal's own electrons and holes change the coefficient by 10 μV/K or more up to 10²¹ per cm³ at 300 K, up to 10²¹ at 600 K and up to 10²¹ at 900 K, and the second set's often at heavier doping and lower temperature too. Those values, of which some even have their sign reversed, hang on the overlap, and on giving electrons and holes the same relaxation time.", "The undoped values hang on the overlap, and the coefficient above all on the assumption that electrons and holes have the same relaxation time. At 300, 600 and 900 K the two sets disagree even in its sign, so the bands alone don't settle it.", "No doping that was calculated gives the coefficient the carriers' own sign, so they have no power factor.", "The remaining notes are on the crystal's structure and ground state.", "An estimate puts this formula's other structure higher. It rests on a stored DFT result in VASP's r²SCAN, shifted by a fit to the scale of our DFT code's r²SCAN. Only the shift depends on a structure that a learned potential relaxed."]}, "run_times": {"this_property": ["Our DFT code, r²SCAN+SOC single point with band energies, 25 runs (6 atoms, 500 k-points): from 8 s (bands at 36 k-points) to 57 s (bands at 168 k-points) on 16 vCPUs, summing to 12 min.", "Gaussian-process model of a hybrid's correction to the bands, 4 runs: 2 s each on 4 vCPUs (AMD EPYC), summing to 8 s.", "Our DFT code, HSE06+SOC single point with band energies, 3 runs (6 atoms, 75 k-points, light settings): from 5.2 min (bands at 12 k-points) to 9.2 min (bands at 18 k-points) on 16 vCPUs (AMD EPYC), summing to 21 min.", "BoltzTraP2, band interpolation and Boltzmann transport, 3 runs (6 atoms, 12 bands): from 3.6 min (2,735 irreducible k-points) to 4.6 min (3,225 irreducible k-points) on 16 vCPUs (AMD EPYC), summing to 12 min.", "BoltzTraP2, band interpolation and Boltzmann transport (6 atoms, 12 bands, 3,225 irreducible k-points): 3.1 min on 4 vCPUs (AMD EPYC).", "BoltzTraP2, band interpolation and search for valleys (6 atoms, 12 bands, 718 irreducible k-points): 50 s on 4 vCPUs (AMD EPYC).", "Together these used 12 vCPU-hours."]}}